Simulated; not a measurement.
{"formula": "Ra4TeSe3", "space_group": "Pmmm", "property": "refractive index and optical absorption", "method": {"name": "r²SCAN+rVV10 by independent particles, moved to HSE06's gap, without excitons, local fields, phonons or spin–orbit coupling", "program": "dft", "known_error": "In our tests on 54 crystals with direct gaps over 1.2 eV, it missed the refractive index measured below the gap by 3% on average, while Abbe numbers were about a quarter too high, and absorption near the edge was often only half the measured."}, "notes": ["If p, d or f levels of Te form a band edge, spin–orbit coupling mixes them, which can brighten a weak or forbidden transition, though not one that parity forbids, and can shrink the spread between polarisations.", "The onsets share the error of HSE06's gap. In our tests on 150 semiconductors to which it gave 1 to 4 eV, HSE06 missed the measured gap by 0.3 eV on average, and was up to about 1 eV too narrow in ionic ones.", "The remaining notes are on the crystal's structure and ground state.", "Nearly all the compounds of Ra from which the hull is built are copies of like elements' compounds, so a missing competing phase is likelier than usual.", "The gap in r²SCAN+rVV10 is typically 20 to 30% too narrow, by our tests.", "With spin–orbit coupling a gap in r²SCAN+rVV10 is usually too narrow, so it needn't be nearer the real one than the gap without."], "caution": "Some of these results are doubtful; see the notes after them.", "values": {"refractive_index_at_long_wavelengths": 2.2, "electronic_permittivity": 4.85, "refractive_index_at_589_nm": 2.34, "birefringence_at_long_wavelengths": 0.001, "birefringence_at_589_nm": 0.003, "abbe_number": 9.8, "onset_of_direct_absorption_at_1_per_μm_eV": 2.91, "onset_above_band_gap_eV": 0.12, "onset_of_direct_absorption_at_10_per_μm_eV": 3.31, "direct_absorption_at_589_nm_per_μm": 0, "efficiency_of_an_ideal_solar_cell_0.5_μm_thick_by_direct_absorption_percent": 5.8}, "structure": {"cell": {"a": 4.878, "b": 6.926, "c": 9.782}, "sites": [["Ra", "1a", 0, 0, 0], ["Ra", "1c", 0, 0, 0.5], ["Ra", "2t", 0.5, 0.5, 0.2624], ["Te", "1e", 0, 0.5, 0], ["Se", "1g", 0, 0.5, 0.5], ["Se", "2s", 0.5, 0, 0.253]], "relaxed_in": "r²SCAN+rVV10", "starting_structure": "a guess, made by putting other elements into another crystal's structure, with its cell estimated from like compounds, by learned potentials and a fit to DFT's volumes"}, "ground_state": {"method": "r²SCAN+rVV10", "program": "dft", "energy_above_hull_meV_per_atom": 18, "magnetic_order": "none"}, "notes_on_the_results": {"notes": ["Every transition is moved up by 0.45 eV, which makes the least direct gap 2.79 eV, as in HSE06. That is also its band gap.", "The transition across r²SCAN+rVV10's least direct gap, at Γ, is weak: its Kane energy 2|p|²/m is 0.27 eV, as a mean over polarisations (0.81 along a, 0.00 along b and 0.00 along c). That is summed over the 2 transitions within about 0.03 eV of the lowest. The first transition at that point whose mean Kane energy is 1 eV or more lies 0.18 eV higher.", "Some polarisation reaches 1 per μm at 2.85 eV, and at 2.97 eV all of them do, a spread of 0.12 eV. By axis, it is first reached at 2.85 eV along a, 2.97 eV along b and 2.90 eV along c.", "Up to 10 eV, the mean ε₂, smoothed by 0.1 eV, has peaks of 7.0 at 6.1 eV and 7.2 at 7.1 eV.", "Sunlight (AM1.5G) offers 3.2 mA/cm² above the band gap of 2.79 eV, of which a film 500 nm thick on a mirror, with no reflection at its front, absorbs 2.5. With only the radiative loss of a perfect absorber with that gap, a film's efficiency would be 5.8%.", "Spin–orbit coupling, which is left out, narrows the least direct gap by 0.26 eV, and may move the onsets by as much. The Abbe number would be lower, with the edge so near to blue light."]}, "run_times": {"this_property": ["HSE06 single point with band energies (8 atoms, 32 k-points, bands at 1 k-point): 14 s on 32 vCPUs (Intel Xeon).", "r²SCAN+rVV10 single point with independent-particle optics, 2 runs (8 atoms, 48 k-points): 41 s (1 k-point for the optics, 39 empty bands) and 7.8 min (76 empty bands, k·p interpolation between the k-points) on 4 vCPUs (Intel Xeon).", "Together these used 41 vCPU-minutes."]}}